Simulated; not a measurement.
{"formula": "Ba3Tb2O5Cl2", "space_group": "I4/mmm", "property": "point defect", "of": {"defect": "O vacancy", "site": ["O", "8g", 0, 0.5, 0.0975]}, "method": {"name": "r²SCAN supercell at one k-point, searched from several starting structures in PBEsol, corrected for its size, and set against HSE06's band edges", "program": "VASP 6.6.1, with our DFT code for the band edges and the permittivity, and pydefect 0.10.1 for the correction", "known_error": "Seven anion vacancies' levels were 0.6 eV from measured ones on average; formation energies were 0.5 eV off for Schottky and Frenkel pairs, nearly all in halides, and a like calculation of neutral oxygen vacancies was 0.8 eV off."}, "notes": ["The remaining notes are on the crystal's structure and ground state.", "Tb is calculated as trivalent, with its 4f electrons held in the core, so their moment and levels are left out. Its PAW file is pslibrary's, regenerated with an added f projector that was set by agreement with VASP.", "Tb's filled 4f level can really lie above the anions' bands, and narrow the gap greatly.", "The gap in r²SCAN is usually too narrow, unless a real 4f level lies inside it."], "caution": "Some of these results are doubtful; see the notes after them.", "values": {"stable_charges": null, "transition_levels": null, "formation_energy_with_fermi_level_at_valence_band_top_eV": null, "formation_energy_with_fermi_level_in_mid_gap_eV": null}, "structure": {"cell": {"a": 4.444, "c": 24.975}, "sites": [["Ba", "2a", 0, 0, 0], ["Ba", "4e", 0, 0, 0.162], ["Tb", "4e", 0, 0, 0.4141], ["O", "2b", 0, 0, 0.5], ["O", "8g", 0, 0.5, 0.0975], ["Cl", "4e", 0, 0, 0.2944]], "relaxed_in": "r²SCAN", "starting_structure": "a calculated one from the Open Quantum Materials Database"}, "ground_state": {"method": "r²SCAN", "program": "our DFT code", "energy_above_hull_meV_per_atom": 6, "magnetic_order_without_4f_moments": "none"}, "notes_on_the_results": {"notes": ["By its imaginary polar vibration the perfect crystal would distort at 0 K, and these numbers are for the undistorted form.", "Charges from +2 to 0 were calculated, in a supercell of 60 atoms whose images lie 9.9 Å apart. There, at one mean-value k-point, away from Γ, VASP relaxed eight defect structures with PBEsol, and then, with r²SCAN, the best at each charge that the defect held. A relaxation stops, often at its first step in the second functional, once it is predicted to gain under 4 meV more in the first or 8 meV in the second, and that gain is counted. One that runs out of steps may have up to 50 meV left. The size correction (after Kumagai and Oba) uses a static permittivity taken as 19 to 152 by axis. In our DFT code's perturbation theory with r²SCAN a polar vibration is imaginary, at 57i cm⁻¹, so the crystal has no static permittivity of its own, and that vibration is taken as real and very soft. Of two sites it is on the one that is lowest at a charge of +2, by 0.81 eV in PBEsol. Its other charges were started only there, and on another site its levels may differ.", "The band edges are HSE06's, by our DFT code, 5.0 eV apart. Aligned by the mean electrostatic potential, HSE06's valence-band top lies 0.76 eV below r²SCAN's, and its conduction-band bottom 0.24 eV above r²SCAN's, whose gap is 3.99 eV with the supercell's settings. The 4f electrons of Tb are held in the core, so any band edge, level or trapping that they would bring is left out. Unless it is said below, a deep level stays put while those edges move, so its depth changes by that edge's shift.", "The defect's levels aren't settled, since the perfect crystal itself gains by the distortion that the defect sets off.", "What follows is what came out all the same, and none of it is settled. Started from the distortion around one of the defect's states, the perfect supercell falls by 0.14 eV in PBEsol, and each state's energy may hold a gain of that kind. As the Fermi level rises through the gap, the defect's charge goes from +2 to +1, then 0. (+2/+1) lies 3.33 eV above the valence-band top and 1.67 eV below the conduction-band bottom. (+1/0) lies 4.00 eV above the valence-band top and 1.00 eV below the conduction-band bottom.", "At a charge of +2, its 2 nearest Tb (at first 2.24 Å away) move about 0.15 Å outwards. At a charge of +1, with one unpaired electron and 70% of the atoms' spin on two Tb and two Ba, its 2 nearest Tb (at first 2.24 Å away) move about 0.05 Å outwards. At a charge of 0, its 2 nearest Tb (at first 2.24 Å away) move about 0.1 Å outwards.", "Formation energy, not settled: −1.65 eV with the Fermi level in mid-gap (−6.64 eV at the valence-band top and 0.68 eV at the conduction-band bottom), under the conditions of growth that favour the defect most, with a chemical potential, counted from the element at 0 K, of −5.68 eV for O, in equilibrium with elemental Ba, solid Ba₄OCl₆ from the Materials Project, solid BaTb₂O₄ from the Materials Project and solid Ba₂TbO₃Cl (structure by analogy). Under the conditions that favour it least, it costs 4.58 eV more. Where the energy is below zero, the defect would form until it had moved the Fermi level. The competing phases have Tb only as trivalent, so a real phase with another valence could raise the defect's least cost. These energies put the crystal 6 meV per atom above its competing phases of other formulas, which is within the functional's error, so it is taken as level with them, which narrows the chemical potentials' range or fixes them.", "At a charge of +1 the defect can capture a hole from the valence-band top, which frees 3.33 eV. Its luminescence isn't settled, since its levels aren't, so these numbers are only for information. The atoms then move, by 3.7 amu^½ Å in mass-weighted distance, and give 0.99 eV to phonons, so the emission peaks at 2.34 eV. Of that relaxation, 0.44 eV is the correction for the cell's size, mostly for the ions' polarisation beyond it. The motion and its forces are only those within the cell. By the forces that set off that motion, the phonons' mean energy is 38 meV, and so the Huang–Rhys factor is 26. That makes the band 0.46 eV wide at half its height in the cold, and 0.58 eV at 300 K. The two states' parabolas cross 1.4 eV up, which is the classical barrier to capture without light. Any error in HSE06's gap passes into these energies.", "No run was made at a negative charge, since the search stops where PBEsol shows no level of the defect's own for more electrons, so such a state isn't ruled out."]}, "run_times": {"this_property": ["Our DFT code, r²SCAN single point (12 atoms, 49 k-points): 8 s on 4 vCPUs (Intel Xeon).", "Our DFT code, HSE06 single point with band energies (12 atoms, 25 k-points, bands at 3 k-points): 52 s on 16 vCPUs (Intel Xeon).", "Our DFT code, r²SCAN single point with band energies (12 atoms, 147 k-points, bands at 4 k-points): 14 s on 4 vCPUs (Intel Xeon).", "Our DFT code, r²SCAN DFPT Γ-point phonons, permittivity and Born charges with their ground state (12 atoms, 49 k-points, 128-point k-mesh for the field's response in a reduced basis, 576-point k-mesh for the sum of the electric susceptibility): 4.2 min on 16 vCPUs (Intel Xeon).", "pydefect, finite-size charge corrections, 9 runs: 2 to 4 s each on 4 vCPUs (AMD EPYC), summing to 25 s.", "Its runs, timed or not, include those on the perfect crystal, and any on an element, but not those behind its hull of competing phases."]}}